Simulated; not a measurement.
{"formula": "SrAu2Sn2", "space_group": "P4/nmm", "property": "relaxed structure and formation energy", "method": {"name": "r²SCAN", "program": "dft", "known_error": "On alloys and other crystals with few anions or none in our tests, it missed measured formation enthalpies by 0.05 eV per atom and volumes by 1.5% on average. Its competing phases and elements may have used one too. Put on one zero, their energies agreed within 0.13 meV per atom in nine of ten, but about one magnetic run in fifty ended in another state."}, "notes": ["A learned potential took the relaxation's first steps, and DFT finished it. No distortion of lower symmetry was looked for, except any that an order of spins or orbitals brings, so the crystal may be unstable against one.", "The values with spin–orbit coupling rest on a further run, with no atom moved. All the others leave it out.", "The hull is built from a list of measured and predicted phases of these elements, in the same method. Most of those were relaxed by a learned potential and then loosely by DFT, which in a few left the potential's cell as it was.", "In our tests the cohesive energies of 22 transition metals missed by 0.4 eV per atom on average, and a compound carries its elements' errors in proportion.", "The states at the Fermi level are averaged over about 0.1 eV.", "A label such as Au1 counts that element's sites, in the structure's order.", "r²SCAN puts grey tin, the reference for Sn, about 0.1 eV per atom too far below white tin, the metal (against the real difference in Mehl et al., arXiv:2010.07168). So a metal's formation energy can be about 0.1 eV too high for each Sn atom, as our fit to measured intermetallics also finds, with a wide scatter. That changes its energy above the hull only where elemental Sn is a competing phase."], "values": {"formation_energy_eV_per_atom": -0.586, "energy_above_hull_meV_per_atom": 0, "cohesive_energy_eV_per_atom": 3.62, "band_gap_eV": 0.0, "states_at_fermi_level_per_eV_per_atom": 0.36, "unenhanced_sommerfeld_coefficient_mJ_per_K2_per_mol_of_atoms": 0.85, "density_g_per_cm3": 9.48, "volume_Å3_per_atom": 25.19, "magnetic_order": "none", "formation_energy_with_spin_orbit_eV_per_atom": -0.595, "band_gap_with_spin_orbit_eV": 0.0, "states_at_fermi_level_with_spin_orbit_per_eV_per_atom": 0.37, "dimensions_of_bonding": 3, "is_polar": false, "nearest_neighbours_Å": {"Au–Sn": 2.68, "Sr–Sn": 3.57}, "neighbours": {"Sr": "8 Sn (4 at 3.57 and 4 at 3.79 Å) and 8 Au (4 at 3.58 and 4 at 3.63 Å) [1 more Sn at 4.12 Å]", "Au1": "4 Sn at 2.76 Å, 4 Au at 3.34 Å and 4 Sr at 3.58 Å", "Au2": "5 Sn (1 at 2.68 and 4 at 2.81 Å) and 4 Sr at 3.63 Å", "Sn1": "4 Au at 2.81 Å, 4 Sn at 3.34 Å and 4 Sr at 3.79 Å [distorted cuboctahedron]", "Sn2": "5 Au (1 at 2.68 and 4 at 2.76 Å) and 4 Sr at 3.57 Å [1 more Sr at 4.12 Å]"}, "lowest_mixture_of_other_formulas": [{"formula": "Sr4Au7Sn9", "space_group": "P-4m2", "share_of_atoms": 0.571, "formation_energy_eV_per_atom": -0.542, "structure_is_from": "the Materials Project"}, {"formula": "SrAu3Sn2", "space_group": "C2/m", "share_of_atoms": 0.343, "formation_energy_eV_per_atom": -0.511, "structure_is_by_analogy": true}, {"formula": "SrAuSn", "space_group": "Pnma", "share_of_atoms": 0.086, "formation_energy_eV_per_atom": -0.815, "structure_is_from": "the Materials Project"}], "energy_above_that_mixture_meV_per_atom": -31}, "structure": {"origin_choice": 2, "cell": {"a": 4.723, "c": 11.295}, "sites": [["Sr", "2c", 0.25, 0.25, 0.2379], ["Au", "2a", 0.75, 0.25, 0], ["Au", "2c", 0.25, 0.25, 0.6355], ["Sn", "2b", 0.75, 0.25, 0.5], ["Sn", "2c", 0.25, 0.25, 0.8729]], "relaxed_in": "r²SCAN", "before_relaxation": {"source": "a calculated one from the Materials Project", "space_group": "P4/nmm", "origin_choice": 2, "cell": {"a": 4.688, "c": 11.441}, "sites": [["Sr", "2c", 0.25, 0.25, 0.2383], ["Au", "2a", 0.75, 0.25, 0], ["Au", "2c", 0.25, 0.25, 0.6373], ["Sn", "2b", 0.75, 0.25, 0.5], ["Sn", "2c", 0.25, 0.25, 0.8713]]}}, "notes_on_the_results": {"notes": ["The formation energy is relative to fcc Sr (ferromagnetic in r²SCAN, unlike the real metal; the moments lower it by about 8 meV per atom), fcc Au and grey Sn.", "Another structure of this formula, one built by analogy with a form of SrZn₂Sn₂, in space group P2_1/m, lies 1 meV per atom above the crystal, which counts as a tie, and has nearly the same volume.", "The relaxed crystal is itself among the listed phases, one from the Materials Project, and the Materials Project or the COD lists a sample in its space group.", "No lower state came from starting with parallel spins."]}, "run_times": {"relaxation_and_ground_state": ["r²SCAN single point, 5 runs (10 atoms): from 5 s (128 k-points, light settings) to 19 s (384 k-points) on 4 vCPUs (AMD EPYC), summing to 50 s.", "r²SCAN relaxation (10 atoms, 144 k-points, 4 steps): 22 s on 4 vCPUs (AMD EPYC).", "r²SCAN single point with band energies (10 atoms, 196 k-points, bands at 101 k-points): 8 s on 16 vCPUs (AMD EPYC).", "r²SCAN single point with density of states (10 atoms, 72 k-points, 576-point k-mesh for the density of states): 19 s on 4 vCPUs (AMD EPYC).", "r²SCAN+SOC single point with density of states (10 atoms, 72 k-points, 576-point k-mesh for the density of states): 21 s on 16 vCPUs (AMD EPYC).", "Together these used 14 vCPU-minutes."]}}